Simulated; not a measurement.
{"formula": "HfTeSe4", "space_group": "C2/m", "property": "infrared spectrum", "method": {"name": "r²SCAN+rVV10, from the harmonic vibrations at Γ and the Born charges, with the response to a field in r²SCAN", "program": "dft", "known_error": "In our tests of r²SCAN on 200 measured infrared and Raman lines of 41 crystals, half of the frequencies were within 1.6% and nine in ten within 7%, soft ones worst, but no intensity was compared with a measurement."}, "notes": ["By symmetry, the optical modes are 4Ag + 2Bg, seen in Raman spectra alone; and 3Au + 6Bu, seen in infrared spectra alone.", "Only a few kinds of bond are examined in naming a mode's motion, so it may also stretch others.", "The lines are at their harmonic, transverse frequencies. Stability away from Γ wasn't calculated. Intensities are areas, averaged over directions and for a mole of the formula as it's written. A relative one has the largest as 100, and is null where symmetry forbids the line. Brackets give the direction of the field that is absorbed. Only the main shares of the kinetic energy are given.", "The values leave out spin–orbit coupling.", "The remaining notes are on the crystal's structure and ground state.", "Without spin–orbit coupling, a narrow gap in r²SCAN+rVV10 of a compound of Sb, Te, Hg or Tl can be too wide as well as too narrow.", "With spin–orbit coupling a gap in r²SCAN+rVV10 is usually too narrow, so it needn't be nearer the real one than the gap without."], "caution": "Some of these results are doubtful; see the notes after them.", "values": {"infrared_active_lines": 9, "strongest_line_cm-1": 102, "its_intensity_km_per_mol": 953, "total_intensity_km_per_mol": 3377, "highest_polar_longitudinal_frequency_cm-1": 232, "lines": [{"frequency_cm-1": 43, "symmetry": "Bu (⊥ b)", "relative_intensity": 1, "raman_active": false, "kinetic_energy": "Hf 39%, Te 37%, Se 24%"}, {"frequency_cm-1": 48, "symmetry": "Au (∥ b)", "relative_intensity": 16, "raman_active": false, "kinetic_energy": "Te 62%, Hf 34%"}, {"frequency_cm-1": 83, "symmetry": "Au (∥ b)", "relative_intensity": 85, "raman_active": false, "kinetic_energy": "Se 79%", "motion": "stretches Te–Se"}, {"frequency_cm-1": 92, "symmetry": "Bu (⊥ b)", "relative_intensity": 48, "raman_active": false, "kinetic_energy": "Se 50%, Hf 47%"}, {"frequency_cm-1": 102, "symmetry": "Bu (⊥ b)", "relative_intensity": 100, "raman_active": false, "kinetic_energy": "Se 59%, Te 35%", "motion": "stretches Te–Se and Hf–Se"}, {"frequency_cm-1": 112, "symmetry": "Au (∥ b)", "relative_intensity": 74, "raman_active": false, "kinetic_energy": "Se 66%, Hf 29%", "motion": "stretches Hf–Se"}, {"frequency_cm-1": 143, "symmetry": "Bg", "relative_intensity": null, "raman_active": true, "kinetic_energy": "Se 100%"}, {"frequency_cm-1": 144, "symmetry": "Bu (⊥ b)", "relative_intensity": 25, "raman_active": false, "kinetic_energy": "Se 81%", "motion": "stretches Hf–Se"}, {"frequency_cm-1": 145, "symmetry": "Bg", "relative_intensity": null, "raman_active": true, "kinetic_energy": "Se 100%"}, {"frequency_cm-1": 147, "symmetry": "Ag", "relative_intensity": null, "raman_active": true, "kinetic_energy": "Se 100%", "motion": "stretches Te–Se"}, {"frequency_cm-1": 161, "symmetry": "Ag", "relative_intensity": null, "raman_active": true, "kinetic_energy": "Se 100%", "motion": "stretches Hf–Se"}, {"frequency_cm-1": 164, "symmetry": "Ag", "relative_intensity": null, "raman_active": true, "kinetic_energy": "Se 100%", "motion": "stretches Te–Se"}, {"frequency_cm-1": 193, "symmetry": "Ag", "relative_intensity": null, "raman_active": true, "kinetic_energy": "Se 100%", "motion": "stretches Hf–Se"}, {"frequency_cm-1": 210, "symmetry": "Bu (⊥ b)", "relative_intensity": 1, "raman_active": false, "kinetic_energy": "Se 38%, Te 34%, Hf 29%", "motion": "stretches Te–Se and Hf–Se"}, {"frequency_cm-1": 228, "symmetry": "Bu (⊥ b)", "relative_intensity": 5, "raman_active": false, "kinetic_energy": "Se 47%, Te 38%", "motion": "stretches Te–Se"}]}, "structure": {"cell": {"a": 14.006, "b": 3.832, "c": 6.795, "beta": 118.46}, "sites": [["Hf", "2a", 0, 0, 0], ["Te", "2d", 0, 0.5, 0.5], ["Se", "4i", 0.1301, 0, 0.8101], ["Se", "4i", 0.375, 0, 0.7173]], "relaxed_in": "r²SCAN+rVV10", "starting_structure": "a calculated one from the Alexandria database"}, "ground_state": {"method": "r²SCAN+rVV10", "program": "dft", "energy_above_hull_meV_per_atom": 31, "magnetic_order": "none"}, "notes_on_the_results": {"notes": ["The second strongest line, at 83 cm⁻¹, is 85% as strong as the strongest, so a small error could make them change places.", "The Born charges, as means over directions and each element's atoms, are 5.14 for Hf, 6.32 for Te and −2.86 for Se. A line's dipole needn't follow from the mean Born charges, since their principal values run from 0.70 to 8.18 for Hf, from 1.75 to 9.23 for Te and from −4.45 to −0.54 for Se."]}, "run_times": {"this_property": ["r²SCAN+rVV10 finite-difference Γ-point phonons with their ground state (6 atoms, 240 k-points): 59 s on 16 vCPUs (AMD EPYC).", "r²SCAN DFPT permittivity and Born charges with their ground state (6 atoms, 240 k-points, further k-points of its own for the field's response): 54 s on 16 vCPUs (AMD EPYC).", "Together these used 30 vCPU-minutes."]}}